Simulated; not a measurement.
{"formula": "YCuAl11", "space_group": "C2/m", "property": "optical response and colour of a metal", "method": {"name": "r²SCAN", "program": "dft", "known_error": "In our tests on 21 metals, its reflectance near 633 nm missed the measured one by 4 percentage points in the median, but by 19 to 28 in copper, TiN and AuAl₂, and in an earlier test by 38 in VN."}, "notes": ["The spectrum is that of independent particles, without local fields or spin–orbit coupling. The free electrons' damping isn't calculated, but taken as 0.1 eV. The transitions between bands are smeared by 0.1 eV, and their lifetimes, which would smooth peaks and dips, are left out.", "A reflectance is a flat surface's at normal incidence, and the colour is that of its mirror reflection in daylight. They and ε are means over polarisations. The film is free-standing and has that mean ε, and the sunlight is AM1.5G. The sphere is far smaller than the wavelength, and a value for a range is a mean over photon energy.", "The lowest plasmon is taken as the first energy at which ε₁ rises through zero with an ε₂ under 2, or under 5 if that zero is sharp. The strongest peak of energy loss can lie far higher. Over 8 eV ε₁ often grazes zero, so the plasmon can be many eV wide, and another zero could have counted. Its energy hasn't been tested against measurement."], "structure": {"cell": {"a": 5.195, "b": 12.693, "c": 7.014, "beta": 109.56}, "sites": [["Y", "2a", 0, 0, 0], ["Cu", "2d", 0, 0.5, 0.5], ["Al", "2c", 0, 0, 0.5], ["Al", "4e", 0.25, 0.25, 0], ["Al", "8j", 0.1046, 0.3922, 0.2256], ["Al", "8j", 0.1717, 0.1762, 0.355]], "relaxed_in": "r²SCAN", "starting_structure": "a calculated one from the Alexandria database"}, "values": {"unscreened_plasma_energy_of_free_electrons_eV": 6.63, "least_unscreened_plasma_energy_over_polarisations_eV": 5.96, "polarisation_of_plasmon_and_onset": "in the direction in which the crystal conducts best", "lowest_plasmon_eV": 15.37, "interband_onset_eV": null, "reflectance_percent": {"450 nm": 80, "550 nm": 80, "633 nm": 81, "650 nm": 81}, "permittivity_at_633_nm": {"ε1": -32, "ε2": 29}, "interband_ε2": {"0.5 eV": 220, "0.75 eV": 133, "1 eV": 86, "1.25 eV": 57, "1.5 eV": 42, "2 eV": 28, "3 eV": 12, "5 eV": 3.7}, "plasmonic_quality_−ε1/ε2_at_633_nm": 1.1, "colour_CIELAB": {"L*": 92, "a*": 0, "b*": 0, "C*": 0}, "sunlight_absorbed_by_an_opaque_piece_percent": 17, "daylight_through_a_10_nm_film_percent": 11, "width_of_hyperbolic_range_eV": 0.0, "absorption_of_a_small_sphere_in_water_um2_per_um3": {"400 to 700 nm": 6.0, "700 to 1350 nm": 1.4}, "mean_interband_ε2_from_800_to_2500_nm": 97}, "ground_state": {"method": "r²SCAN", "program": "dft", "energy_above_hull_meV_per_atom": 73, "magnetic_order": "none"}, "notes_on_the_results": {"notes": ["The free electrons' plasma energy is 6.63 eV (7.4 at 50° from a, 6.5 at 30° from c and 6.0 along b). The plasmon is given for light polarised in the direction in which the crystal conducts best. With the transitions between bands, the lowest plasmon lies at 15.37 eV, where that polarisation's ε₁ rises through zero and ε₂, with the free electrons' part, is 0.12.", "For light polarised in the direction in which the crystal conducts best, the ε₂ of the transitions between bands is already over 1 at 0.3 eV, the lowest energy that is looked at, so no onset is given. A clear window, in which it stays under 1 just above the plasmon, is looked for only where the plasmon lies under 5 eV.", "At 633 nm, depending on the polarisation, the reflectance runs from 78 to 82%, a contrast of 4 points.", "The absorption of a small sphere of it in water has no strong, clear peak between 0.5 and 5 eV, but rises to 58 μm² per μm³ by 5 eV. The sphere's plasmon needs ε₁ near −3.5 and a small ε₂."]}, "run_times": {"this_property": ["r²SCAN single point with independent-particle optics (13 atoms, 324 k-points, 105 bands, k·p interpolation between the k-points): 93 s on 16 vCPUs (Intel Xeon)."]}}